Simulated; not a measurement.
{"formula": "Tb7NiI12", "space_group": "R-3", "property": "effective masses", "method": {"name": "r²SCAN+rVV10 without spin–orbit coupling or phonons, as the bare bands' conductivity masses, averaged over each edge's carriers at 300 K", "program": "Our DFT code and BoltzTraP2 26.3.1", "known_error": "Our tests don't cover masses that fail their checks, or that are from a gap under 0.1 eV."}, "notes": ["Carrier masses, by BoltzTraP2 on our DFT code's bands in r²SCAN+rVV10 without spin–orbit coupling, whose gap is 0.07 eV. They are averaged over the carriers in all of a band edge's valleys at 300 K, with one relaxation time, and over magnetic domains. The figures in these notes are only a guide, and aren't given as values.", "The remaining notes are on the crystal's structure and ground state.", "Tb is calculated as trivalent, with its 4f electrons held in the core, so their moment and levels are left out. Its PAW file is pslibrary's, regenerated with an added f projector that was set by agreement with VASP.", "r²SCAN+rVV10 can choose the wrong magnetic order, or give one to a crystal that really has none."], "caution": "Some of these results are doubtful; see the notes after them.", "values": {"electron_mass_mₑ": null, "hole_mass_mₑ": null}, "structure": {"cell": {"a": 15.399, "c": 10.468}, "sites": [["Tb", "3a", 0, 0, 0], ["Tb", "18f", 0.0435, 0.1563, 0.3552], ["Ni", "3b", 0, 0, 0.5], ["I", "18f", 0.0181, 0.5864, 0.1618], ["I", "18f", 0.0525, 0.1869, 0.8409]], "relaxed_in": "r²SCAN+rVV10", "starting_structure": "a calculated one from the Materials Project"}, "ground_state": {"method": "r²SCAN+rVV10", "program": "our DFT code", "energy_above_hull_meV_per_atom": 0, "magnetic_order_without_4f_moments": "antiferromagnetic", "kind_of_order_is_decided_in_this_method": false}, "notes_on_the_results": {"notes": ["Electrons: 0.82 mₑ in the ab plane and 0.60 along c, with a harmonic mean of 0.73. Their density-of-states mass, with all bands and valleys, is 0.71 mₑ. At the edge's own wavevector, the next band of its spin lies 0.23 eV higher. Among the states within 0.1 eV of the edge, that vertical distance falls to about 0.12 eV.", "Holes: 4.88 mₑ in the ab plane and 1.62 along c, with a harmonic mean of 2.92. Their density-of-states mass, with all bands and valleys, is 2.63 mₑ. At the edge's own wavevector, the next band of its spin lies 0.50 eV lower. Among the states within 0.1 eV of the edge, that vertical distance falls to about 0.29 eV.", "The magnetic cell is twice as large as the crystal's primitive cell. That folds the bands, so the next band can be the same one, brought from another wavevector.", "With a gap under 0.1 eV the masses are unsure, since a slight error in the levels could close it, or change a light mass greatly.", "The remaining notes are on the crystal's structure and ground state.", "The magnetic order is undecided, since the lowest states are too close to rank with confidence. The spins lie 9.6 Å or more apart and hardly couple, so they would be paramagnetic at all but the lowest temperatures.", "In r²SCAN+rVV10, a gap as narrow as this crystal's is often half the real one, or less."]}, "run_times": {"this_property": ["Our DFT code, r²SCAN+rVV10 single point with band energies, 7 runs (40 atoms, 80 k-points, spin-polarised): from 4.7 min (bands at 26 k-points) to 13 min (bands at 272 k-points) on 16 vCPUs (AMD EPYC), summing to 66 min.", "BoltzTraP2, band interpolation and Boltzmann transport (40 atoms, 20 bands, 468 irreducible k-points): 6 s on 4 vCPUs (AMD EPYC).", "Together these used 18 vCPU-hours."]}}